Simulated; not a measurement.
{"formula": "Mg(VO)2(PO4)2", "space_group": "C2/m", "property": "orbital make-up of the electronic states", "method": {"name": "r²SCAN+U (U = 1 eV on V), with Löwdin's projections of the states", "program": "our DFT code", "known_error": "In our tests on eleven compounds of Cr to Ni, VASP's U, which acts on other orbitals than our DFT code's, gave the d states 1 to 9 points more of the valence edge, in one made the lowest empty state another band's, and moved the d states' centre up by up to 0.4 eV and the anion's p down by up to 0.6 in the five where those were compared, while another choice of orbitals often changes a share by 10 to 60% of itself."}, "notes": ["Our DFT code projects the states on free atoms' orbitals, made orthogonal by Löwdin's method, and our own script averages over energy, so counts and shares are approximate.", "A shell's centre is the mean energy of the middle 80% of its filled states, over all its element's atoms, and its marks are the means around their 10% and 90% points. Its count includes its share of the bonds, so a formally empty shell has one too.", "What a shell has below the lowest energy that is counted, as in the 2s bands of N, O and F, is left out, so its count can be short.", "Energies are from the valence-band top, and states are counted down to −12 eV. A shell may have gaps between its marks, so its centre is a mean and needn't be a level. Weight in a distant band can pull a mark far out, and the centre too.", "The U lowers the filled states of the shell that it acts on and raises the empty ones, so these figures depend on its size.", "The shares of the highest filled and the lowest empty state are means over any states that are degenerate with them. Those within 0.3 eV can differ, since a flatter band nearby can outweigh that state.", "The rest of the states lies in shells that aren't named, such as most elements' outer s, or in no orbital, as between the atoms. Most metals' empty p shells aren't projected on, so their neighbours' counts and shares take in part of that weight.", "The remaining notes are on the crystal's structure and ground state.", "r²SCAN+U can choose the wrong magnetic order, or give one to a crystal that really has none.", "A U can give moments to a compound with one d electron that really has none, as it does the metal SrVO₃, and VO₂, whose ions really pair."], "caution": "The crystal's structure or ground state is in some doubt; see the notes after the results.", "values": {"filled_shells": {"V 3d": {"electrons_per_atom": 3.0, "centre_eV": -3.62, "lower_mark_eV": -6.7, "upper_mark_eV": -0.1}, "P 3p": {"electrons_per_atom": 1.0, "centre_eV": -6.54, "lower_mark_eV": -7.6, "upper_mark_eV": -3.8}, "O 2p": {"electrons_per_atom": 5.0, "centre_eV": -4.22, "lower_mark_eV": -7.4, "upper_mark_eV": -2.1}}, "shares_within_0.3_eV_of_the_valence_band_top_percent": {"V 3d": 70, "O 2p": 27, "P 3p": 1, "the rest": 2}, "shares_within_0.3_eV_of_the_conduction_band_bottom_percent": {"V 3d": 72, "O 2p": 23, "the rest": 5}, "shares_of_the_highest_filled_state_percent": {"V 3d": 65, "O 2p": 32, "P 3p": 1, "the rest": 2}, "shares_of_the_lowest_empty_state_percent": {"V 3d": 74, "O 2p": 20, "the rest": 6}}, "structure": {"cell": {"a": 8.989, "b": 8.792, "c": 4.648, "beta": 94.94}, "sites": [["Mg", "2a", 0, 0, 0], ["V", "4i", 0.2472, 0, 0.5855], ["P", "4h", 0, 0.2523, 0.5], ["O", "4i", 0.2053, 0, 0.2416], ["O", "8j", 0.0926, 0.147, 0.7179], ["O", "8j", 0.1038, 0.3459, 0.3293]], "relaxed_in": "r²SCAN+U (U = 1 eV on V)", "starting_structure": "a calculated one from the Materials Project"}, "ground_state": {"method": "r²SCAN+U", "program": "our DFT code", "energy_above_hull_meV_per_atom": 33, "magnetic_order": "antiferromagnetic"}, "notes_on_the_results": {"notes": ["The remaining notes are on the crystal's structure and ground state.", "The crystal lies 33 meV per atom above another structure of this formula, one built by analogy with a form of NiV₂P₂O₁₀, in space group P2_1/c.", "The electrons with a U may settle in several states, and this is the lowest that a search found in this cell."]}, "run_times": {"this_property": ["Our DFT code, r²SCAN+U single point with density of states (30 atoms, 54 k-points, 588-point k-mesh for the density of states, spin-polarised): 52 s on 16 vCPUs (AMD EPYC)."]}}